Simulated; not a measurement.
{"formula": "Cs2ThSe3", "space_group": "C2/m", "property": "orbital make-up of the electronic states", "method": {"name": "r²SCAN+rVV10, with Löwdin's projections of the states", "program": "our DFT code", "known_error": "In our tests on 61 crystals, our DFT code and VASP agreed within 0.05 eV on a centre and 1 point on a share nine times in ten, but another choice of orbitals often changes a share by 10 to 60% of itself, and typically moves a centre by 0.1 eV, or by 0.3 for an early metal's d and 0.7 for a metal's p."}, "notes": ["Our DFT code projects the states on free atoms' orbitals, made orthogonal by Löwdin's method, and our own script averages over energy, so counts and shares are approximate.", "A shell's centre is the mean energy of the middle 80% of its filled states, over all its element's atoms, and its marks are the means around their 10% and 90% points. Its count includes its share of the bonds, so a formally empty shell has one too.", "Energies are from the valence-band top, and states are counted down to −12 eV, or −17 for Cs 5p, Th 6d and Se 4p. A shell may have gaps between its marks, so its centre is a mean and needn't be a level. Weight in a distant band can pull a mark far out, and the centre too.", "The shares of the highest filled and the lowest empty state are means over any states that are degenerate with them. Those within 0.3 eV can differ, since a flatter band nearby can outweigh that state.", "In reality the 5f states of Th are much changed by spin–orbit coupling and by correlation, which are left out, so their figures are only a rough guide.", "The rest of the states lies in shells that aren't named, such as most elements' outer s, or in no orbital, as between the atoms. Most metals' empty p shells aren't projected on, so their neighbours' counts and shares take in part of that weight.", "The empty d shell of Cs isn't projected on, so the other atoms' shares take in part of that weight.", "The d shell of Th is wide enough to take in part of the neighbours' states, so its weight in the filled states can be too high.", "The f shell of Th is empty in the free atom, so its count is mixed in from other states, and its weight in the filled states depends much on the projection.", "r²SCAN puts the empty f levels of Th too low, so their share of the lowest empty states can be too high.", "These states are calculated without spin–orbit coupling, which would split Cs 5p, Se 4p, Th 5f and Th 6d.", "The remaining notes are on the crystal's structure and ground state.", "The gap in r²SCAN+rVV10 is typically 20 to 30% too narrow, by our tests."], "structure": {"cell": {"a": 7.92, "b": 13.638, "c": 8.729, "beta": 107.68}, "sites": [["Cs", "2a", 0, 0, 0], ["Cs", "2d", 0, 0.5, 0.5], ["Cs", "4g", 0, 0.3524, 0], ["Th", "4h", 0, 0.1682, 0.5], ["Se", "4i", 0.1788, 0, 0.6923], ["Se", "8j", 0.2365, 0.1947, 0.299]], "relaxed_in": "r²SCAN+rVV10", "starting_structure": "a calculated one from the Alexandria database"}, "values": {"filled_shells": {"Cs 5p": {"electrons_per_atom": 6.0, "centre_eV": -7.84, "lower_mark_eV": -8.3, "upper_mark_eV": -7.2}, "Th 6d": {"electrons_per_atom": 2.2, "centre_eV": null, "lower_mark_eV": null, "upper_mark_eV": -0.9}, "Th 5f": {"electrons_per_atom": 0.6, "centre_eV": -0.67, "lower_mark_eV": -3.5, "upper_mark_eV": -0.3}, "Se 4p": {"electrons_per_atom": 4.8, "centre_eV": -1.09, "lower_mark_eV": -2.2, "upper_mark_eV": -0.3}}, "shares_within_0.3_eV_of_the_valence_band_top_percent": {"Se 4p": 88, "Th 5f": 6, "Th 6d": 1, "the rest": 5}, "shares_within_0.3_eV_of_the_conduction_band_bottom_percent": {"Th 6d": 45, "Th 5f": 24, "Se 4p": 5, "the rest": 26}, "shares_of_the_highest_filled_state_percent": {"Se 4p": 93, "Th 5f": 3, "the rest": 4}, "shares_of_the_lowest_empty_state_percent": {"Th 6d": 46, "Th 5f": 13, "Se 4p": 4, "the rest": 36}}, "ground_state": {"method": "r²SCAN+rVV10", "program": "our DFT code", "energy_above_hull_meV_per_atom": 0, "magnetic_order": "none"}, "notes_on_the_results": {"notes": ["Part of Th 6d lies far down, among the s bands, which pull its lower mark down to −10.9 eV, and can pull its centre too, which comes out at −2.56 eV, so neither is given as a value.", "The highest energy at which Cs 5p holds most of the states is −7.19 eV, and the next band begins 4.65 eV above that."]}, "run_times": {"this_property": ["Our DFT code, r²SCAN+rVV10 single point with density of states (12 atoms, 48 k-points, 567-point k-mesh for the density of states): 1.9 min on 16 vCPUs (Intel Xeon)."]}}